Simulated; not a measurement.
{"formula": "RbAgNbBr6", "space_group": "P-31c", "property": "orbital make-up of the electronic states", "method": {"name": "r²SCAN+rVV10, with Löwdin's projections of the states", "program": "our DFT code", "known_error": "In our tests on 61 crystals, our DFT code and VASP agreed within 0.05 eV on a centre and 1 point on a share nine times in ten, but another choice of orbitals often changes a share by 10 to 60% of itself, and typically moves a centre by 0.1 eV, or by 0.3 for an early metal's d and 0.7 for a metal's p."}, "notes": ["Our DFT code projects the states on free atoms' orbitals, made orthogonal by Löwdin's method, and our own script averages over energy, so counts and shares are approximate.", "A shell's centre is the mean energy of the middle 80% of its filled states, over all its element's atoms, and its marks are the means around their 10% and 90% points. Its count includes its share of the bonds, so a formally empty shell has one too.", "Energies are from the valence-band top, and states are counted down to −12 eV, or −17 for Rb 4p, Nb 4d and Br 4p. A shell may have gaps between its marks, so its centre is a mean and needn't be a level. Weight in a distant band can pull a mark far out, and the centre too.", "The shares of the highest filled and the lowest empty state are means over any states that are degenerate with them. Those within 0.3 eV can differ, since a flatter band nearby can outweigh that state.", "The rest of the states lies in shells that aren't named, such as most elements' outer s, or in no orbital, as between the atoms. Most metals' empty p shells aren't projected on, so their neighbours' counts and shares take in part of that weight.", "These states are calculated without spin–orbit coupling, which would split Br 4p and Rb 4p.", "The remaining notes are on the crystal's structure and ground state.", "Without a U, the gap in r²SCAN+rVV10 of a compound with moments on an open d shell can be several times too narrow.", "r²SCAN+rVV10 can choose the wrong magnetic order, or give one to a crystal that really has none."], "caution": "The crystal's structure or ground state is in some doubt; see the notes after the results.", "values": {"filled_shells": {"Rb 4p": {"electrons_per_atom": 6.0, "centre_eV": -10.9, "lower_mark_eV": -10.9, "upper_mark_eV": -10.9}, "Ag 4d": {"electrons_per_atom": 9.9, "centre_eV": -2.79, "lower_mark_eV": -4.2, "upper_mark_eV": -1.2}, "Nb 4d": {"electrons_per_atom": 3.6, "centre_eV": null, "lower_mark_eV": null, "upper_mark_eV": -0.1}, "Br 4p": {"electrons_per_atom": 5.4, "centre_eV": -3.25, "lower_mark_eV": -4.7, "upper_mark_eV": -1.7}}, "shares_within_0.3_eV_of_the_valence_band_top_percent": {"Nb 4d": 64, "Br 4p": 30, "Ag 4d": 2, "the rest": 5}, "shares_within_0.3_eV_of_the_conduction_band_bottom_percent": {"Nb 4d": 71, "Br 4p": 25, "Ag 4d": 1, "the rest": 4}, "shares_of_the_highest_filled_state_percent": {"Nb 4d": 63, "Br 4p": 32, "Ag 4d": 2, "the rest": 3}, "shares_of_the_lowest_empty_state_percent": {"Nb 4d": 71, "Br 4p": 22, "the rest": 6}, "other_spins_edge_below_the_valence_band_top_eV": 0.96, "other_spins_edge_above_the_conduction_band_bottom_eV": 0.47, "top_and_bottom_have_opposite_spins": false}, "structure": {"cell": {"a": 7.238, "c": 13.557}, "sites": [["Rb", "2b", 0, 0, 0], ["Ag", "2c", "1/3", "2/3", 0.25], ["Nb", "2d", "2/3", "1/3", 0.25], ["Br", "12i", 0.027, 0.3979, 0.6382]], "relaxed_in": "r²SCAN+rVV10", "starting_structure": "a calculated one from the Alexandria database"}, "ground_state": {"method": "r²SCAN+rVV10", "program": "our DFT code", "energy_above_hull_meV_per_atom": 80, "magnetic_order": "ferromagnetic", "kind_of_order_is_decided_in_this_method": false}, "notes_on_the_results": {"notes": ["Part of Nb 4d lies far down, among the s bands, which pull its lower mark down to −8.9 eV, and can pull its centre too, which comes out at −3.66 eV, so neither is given as a value.", "The highest energy at which Rb 4p holds most of the states is −10.87 eV, and the next band begins 5.65 eV above that.", "The remaining notes are on the crystal's structure and ground state.", "The magnetic order is undecided, since the lowest states are too close to rank with confidence."]}, "run_times": {"this_property": ["Our DFT code, r²SCAN+rVV10 single point with density of states (18 atoms, 75 k-points, 324-point k-mesh for the density of states, spin-polarised): 62 s on 16 vCPUs (Intel Xeon)."]}}